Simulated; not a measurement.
{"formula": "CoNb3S6", "space_group": "P6_322", "property": "electric field gradients and quadrupole couplings", "method": {"name": "r²SCAN", "program": "dft", "known_error": "In our tests on 74 crystals, none a known magnet or with a U, 83 quadrupole couplings lay typically 10% from the measured ones, but small ones can be far off, and in four salts with nearly degenerate d orbitals Fe's Mössbauer splittings were mostly 1.6 to 3 times too large."}, "notes": ["The gradients are for atoms at rest. Vzz is the tensor's principal value of largest size. A coupling is the size of eQVzz/h, for the isotope's tabulated quadrupole moment Q (Stone, IAEA, INDC(NDS)-0833, 2021). A site's number counts its element's sites in the structure's order.", "The remaining notes are on the crystal's structure and ground state.", "Without a U, r²SCAN can turn an insulating sulfide or selenide with moments into a metal, as r²SCAN did GaV₄S₈ in our tests, though most such metals had no gap in HSE06 either.", "r²SCAN can give a metal moments that are too large, or that the real one lacks, and can choose the wrong order."], "caution": "Some of these results are doubtful; see the notes after them.", "values": {"sites": {"Co": {"Vzz_1e21_V_per_m2": 4.93, "asymmetry": 0.05, "isotope": "59Co", "quadrupole_coupling_size_MHz": 50.0, "highest_NQR_line_MHz": 10.7}, "Nb1": {"Vzz_1e21_V_per_m2": -3.95, "asymmetry": 0.02, "Vzz_axis": "along c", "isotope": "93Nb", "quadrupole_coupling_size_MHz": 30.6, "highest_NQR_line_MHz": 5.09}, "Nb2": {"Vzz_1e21_V_per_m2": -3.87, "asymmetry": 0.08, "Vzz_axis": "along c", "isotope": "93Nb", "quadrupole_coupling_size_MHz": 29.9, "highest_NQR_line_MHz": 4.99}, "S": {"Vzz_1e21_V_per_m2": 3.34, "asymmetry": 0.46, "isotope": "33S", "quadrupole_coupling_size_MHz": 5.61, "highest_NQR_line_MHz": 2.9}}}, "structure": {"cell": {"a": 5.802, "c": 11.982}, "sites": [["Co", "2c", "1/3", "2/3", 0.25], ["Nb", "2a", 0, 0, 0], ["Nb", "4f", "1/3", "2/3", 0.5019], ["S", "12i", 0.0015, 0.3336, 0.3701]], "relaxed_in": "r²SCAN", "starting_structure": "a calculated one from the Materials Project"}, "ground_state": {"method": "r²SCAN", "program": "dft", "energy_above_hull_meV_per_atom": 0, "magnetic_order": "antiferromagnetic"}, "notes_on_the_results": {"notes": ["By Löwdin's projections, Nb1's d orbitals hold 4.15 electrons, and dxy + dx²−y² − (dxz + dyz)/2 − dz² is +0.05, with z along the axis of Vzz; Nb2's d orbitals hold 4.15 electrons, and dxy + dx²−y² − (dxz + dyz)/2 − dz² is +0.03, with z along the axis of Vzz. These counts move charge from anions to cations, so they compare only between sites with like neighbours, and to about 0.03 electron. A positive imbalance makes Vzz more positive, but uneven p orbitals, which aren't counted, often outweigh it.", "At Co and S, a coarser mesh of k-points may change the gradient by up to a quarter, or by 0.04 × 10²¹ V/m² where it is small.", "The gradients are those of the magnetic state, whose order, uneven filling of the orbitals or slight distortion can give a site a gradient or an asymmetry that the structure's symmetry forbids. Where it makes a site's atoms differ, the largest is given. Vzz runs from +3.23 to +3.34 at S. An NQR line leaves out the hyperfine field of that order, which would split it.", "The remaining notes are on the crystal's structure and ground state.", "In its magnetic order, a distortion shifts atoms by up to 0.01 Å, which is averaged out in the structure that is given."]}, "run_times": {"this_property": ["r²SCAN single point with electric field gradients, 2 runs (40 atoms, spin-polarised): 2.5 min (144 k-points) and 2.6 min (72 k-points) on 16 vCPUs.", "r²SCAN single point (40 atoms, 250 k-points, spin-polarised): 5.6 min on 16 vCPUs (AMD EPYC).", "Together these used 2.9 vCPU-hours."]}}